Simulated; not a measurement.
{"formula": "Ag3In", "space_group": "P6_3/mmc", "property": "optical response and colour of a metal", "method": {"name": "r²SCAN", "program": "dft", "known_error": "In our tests on 21 metals, its reflectance near 633 nm missed the measured one by 4 percentage points in the median, but by 19 to 28 in copper, TiN and AuAl₂, and in an earlier test by 38 in VN."}, "notes": ["The spectrum is that of independent particles, without local fields or spin–orbit coupling. The free electrons' damping isn't calculated, but taken as 0.1 eV. The transitions between bands are smeared by 0.1 eV, and their lifetimes, which would smooth peaks and dips, are left out.", "A reflectance is a flat surface's at normal incidence, and the colour is that of its mirror reflection in daylight. They and ε are means over polarisations. The film is free-standing and has that mean ε, and the sunlight is AM1.5G. The sphere is far smaller than the wavelength, and a value for a range is a mean over photon energy.", "r²SCAN puts the filled d bands of Ag too high, so any transitions from them begin too low, in a true metal by some tenths of an eV.", "The lowest plasmon is taken as the first energy at which ε₁ rises through zero with an ε₂ under 2, or under 5 if that zero is sharp."], "structure": {"cell": {"a": 5.944, "c": 4.797}, "sites": [["Ag", "6h", 0.8354, 0.6708, 0.25], ["In", "2c", "1/3", "2/3", 0.25]], "relaxed_in": "r²SCAN", "starting_structure": "a calculated one from the Alexandria database"}, "values": {"unscreened_plasma_energy_of_free_electrons_eV": 7.97, "least_unscreened_plasma_energy_over_polarisations_eV": 7.71, "polarisation_of_plasmon_and_onset": "none, as they are those of the mean ε", "lowest_plasmon_eV": null, "interband_onset_eV": null, "reflectance_percent": {"450 nm": 69, "550 nm": 67, "633 nm": 72, "650 nm": 75}, "permittivity_at_633_nm": {"ε1": -12, "ε2": 9.5}, "interband_ε2": {"0.5 eV": 85, "0.75 eV": 33, "1 eV": 13, "1.25 eV": 7.4, "1.5 eV": 4.9, "2 eV": 9.3, "3 eV": 5.5, "5 eV": 3.4}, "plasmonic_quality_−ε1/ε2_at_633_nm": 1.2, "colour_CIELAB": {"L*": 86, "a*": 3, "b*": 0, "C*": 3}, "sunlight_absorbed_by_an_opaque_piece_percent": 18, "daylight_through_a_10_nm_film_percent": 34, "width_of_hyperbolic_range_eV": 0.0, "absorption_of_a_small_sphere_in_water_um2_per_um3": {"400 to 700 nm": 21, "700 to 1350 nm": 1.5}, "mean_interband_ε2_from_800_to_2500_nm": 22}, "ground_state": {"method": "r²SCAN", "program": "dft", "energy_above_hull_meV_per_atom": 0, "magnetic_order": "none"}, "notes_on_the_results": {"notes": ["The free electrons' plasma energy is 7.97 eV (7.7 across c and 8.5 along c). The mean ε₁ first rises through zero at 7.36 eV, but with an ε₂ of 2.1 that is too damped to count as a plasmon. With such a loss a zero counts only if its width is under a fifth of its energy, and this one's width is 4.96 eV. The mean ε has no plasmon up to 22 eV. By axis, the lowest plasmons are: none under 8 eV (a zero at 7.31 eV is too damped) across c and 7.69 eV along c.", "Up to 8 eV, the mean ε₂ of the transitions between bands has a local peak of 10 at 2.4 eV. It is already over 1 at 0.3 eV, the lowest energy that is looked at, so no onset is given.", "The absorption of a small sphere of it in water has no strong, clear peak between 0.5 and 5 eV, but rises to 129 μm² per μm³ by 5 eV. The sphere's plasmon needs ε₁ near −3.5 and a small ε₂.", "From 7.32 eV to 7.68 eV, ε₁ is negative for one polarisation and positive for another. But to count as hyperbolic it has to be larger in size than ε₂ in both, and no such range is 0.05 eV wide. Within that stretch it comes nearest at 7.56 eV, where ε is 0.12 + 2.1i across c and −0.10 + 2.1i along c."]}, "run_times": {"this_property": ["r²SCAN single point with independent-particle optics (8 atoms, 576 k-points, 116 bands, k·p interpolation between the k-points): 37 s on 4 vCPUs (AMD EPYC)."]}}